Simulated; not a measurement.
{"material": "amorphous SiO₂/largely crystalline HfO₂ with an oxide layer of 50% Lu and 50% Y", "family": "dipole layers between amorphous silica and largely crystalline hafnia", "design": {"dopant": "Lu", "codopant": "Y", "share": 50}, "added_cations_1e14_per_cm2": {"Lu": 3.63, "Y": 3.63}, "method": "Learned potentials made this structure. NEP89 quenched the two films, and PET-MAD relaxed them, and then, with every mass set to 25 u, melted the middle of the stack at 5000 K, held it at 3200 K for 4.5 ps, cooled it to 1400 K in 9 ps and then to 100 K, and relaxed it. r²SCAN at 500 eV (PAW, Γ point, dipole correction) then relaxed it for up to 12 steps, towards 0.12 eV/Å. Atoms tagged 0 stayed where the potentials put them, and those tagged 2 moved as one body. The undoped stacks' and crystalline oxides' values were calculated beforehand in the DFT code, with the same PAW files. A threshold shift is the vacuum step of a blank, which is the same stack with a layer of HfO₂, less this stack's.", "check_against_measurements": "This method missed its check: for six elements, differences between mean shifts were 0.32 V off, where 0.25 was allowed and predicting no change gives 0.44. That supports a large change's direction, and not its size. The other quantities are unchecked. No measured shift was compared for Lu. Measured with Y alone, in other stacks: −0.14 V for 0.1 nm of its oxide, and −0.22 V for 0.7 nm (Zheng et al., IEEE Transactions on Electron Devices, 2022).", "limits": "There is no silicon channel, gate metal or fixed charge, and the layer was put at the interface by hand. The potentials have no explicit long-range electrostatics. PET-MAD's energies favour large dipoles more than r²SCAN's do, so it probably exaggerates differences between layers. The slab's free faces can set its gap. The melt's height is fixed by an assumed volume for each oxide, which the added thickness mostly repeats.", "note": "This is one small glass. Its step scatters from glass to glass by 0.6 to 1.2 V, depending on the layer, so only the mean of many is a prediction. A state's shares are as the DFT code divides it among the atoms, and another division would give other shares.", "zero_of_the_shifts": "The blank only adds HfO₂ to HfO₂, which should shift nothing, yet its vacuum step lies 0.26 ± 0.05 V from that of the stack with no layer, for an unknown cause. So the zero of these shifts is unsure by about that much, and those from the blank were mostly more negative than the measured ones.", "threshold_shift_of_all_cells_V": {"mean": -0.373, "standard_error": 0.077, "cells": 128, "mean_from_the_stack_with_no_layer": -0.108}, "r2SCAN": {"vacuum_step_hafnia_less_silica_eV": -1.705, "slab_gap_eV": 3.57, "highest_filled_state_shares": {"O": 0.91, "Si": 0.02, "Hf": 0.0, "Y": 0.01, "Lu": 0.05}, "lowest_empty_state_shares": {"O": 0.39, "Si": 0.0, "Hf": 0.61, "Y": 0.0, "Lu": 0.0}, "threshold_shift_V": -0.153, "largest_force_left_eV_per_angstrom": 0.296, "dopants": {"Lu": {"effective_coordination_number": 4.53, "oxygen_bond_angstrom": 2.16, "share_of_its_oxygens_on_Si": 0.47, "share_of_its_oxygens_on_Hf": 0.53}, "Y": {"effective_coordination_number": 5.52, "oxygen_bond_angstrom": 2.268, "share_of_its_oxygens_on_Si": 0.36, "share_of_its_oxygens_on_Hf": 0.64}}, "Si_O_Si_bridges": 41, "oxygens_on_one_Si": 14, "O_O_bonds": 0}, "structure_from_the_learned_potentials": {"cell_angstrom": [10.5, 10.5, 29.0], "elements": "O O Si O Si O O O O O Si Si O O O O O O O Si O O Si O O O O O Si O O O O Si O Si O Si O O Si O O O Si O O O Si O Si Si Si Si Si O O O O O O O O O Si Si Si Si O Si O Si Hf O O O Hf Hf O O O O O O Hf Hf O O O O O O O O O O O O O O O Hf Hf O O Hf Hf O O Hf Hf O O O Hf O O Hf Hf Hf O Hf O O O O O Hf O O Hf Hf O Hf O O O O Hf Hf O O Hf Hf Y Lu O Lu Lu Lu O O Y O O O O O Y Y O O O O", "tags": "00010011011110000011101100110101000001010110010010111111110011111000000011221221212122212111122122222211211112222122112211212112221121111212111211111111111111111111", "positions_angstrom": [[3.497, 2.172, 6.336], [4.709, 10.22, 8.663], [0.591, 2.062, 8.698], [7.381, 2.534, 9.404], [2.102, 1.363, 6.346], [1.678, 7.81, 5.238], [0.778, 2.23, 10.31], [4.566, 5.286, 13.074], [9.574, 1.588, 8.354], [8.756, 0.449, 10.521], [6.834, 3.998, 9.805], [8.307, 3.931, 12.257], [5.497, 4.271, 10.734], [1.025, 2.388, 5.68], [9.637, 4.157, 6.429], [4.038, 8.484, 5.89], [7.383, 0.137, 8.305], [5.687, 0.768, 6.496], [5.351, 8.469, 10.426], [5.128, 5.574, 11.617], [9.844, 6.477, 10.639], [10.448, 8.305, 8.971], [4.542, 1.029, 9.756], [7.962, 4.589, 10.793], [1.365, 6.654, 7.618], [8.922, 6.267, 8.049], [7.75, 7.749, 9.648], [2.414, 8.005, 9.923], [2.509, 8.99, 5.996], [0.124, 9.186, 11.535], [2.26, 10.498, 5.471], [3.113, 0.742, 10.403], [4.19, 7.248, 8.267], [8.236, 1.189, 9.173], [9.948, 6.637, 5.703], [6.011, 10.142, 7.637], [7.526, 5.428, 6.009], [4.075, 7.636, 9.828], [5.747, 3.474, 6.411], [2.481, 0.37, 13.9], [4.978, 2.168, 6.95], [6.383, 6.676, 11.865], [1.484, 4.814, 11.302], [4.911, 2.234, 8.593], [9.001, 5.64, 6.558], [7.803, 8.946, 11.875], [5.216, 6.1, 6.371], [1.629, 1.094, 7.894], [0.824, 3.402, 11.531], [0.963, 3.523, 8.058], [1.299, 7.531, 15.162], [9.254, 7.176, 9.341], [5.999, 1.715, 12.656], [4.6, 4.136, 14.285], [6.857, 8.003, 10.966], [3.956, 6.366, 10.822], [5.441, 4.951, 15.393], [1.62, 2.484, 12.622], [6.573, 4.87, 8.464], [2.074, 9.091, 7.549], [9.498, 0.289, 13.074], [5.509, 1.316, 11.077], [9.842, 3.471, 12.138], [5.037, 2.782, 13.478], [9.154, 9.932, 11.753], [6.244, 4.941, 6.856], [4.938, 7.596, 6.898], [1.471, 7.997, 8.544], [6.199, 8.6, 7.171], [1.042, 6.544, 6.02], [1.518, 5.007, 5.736], [0.704, 3.779, 6.455], [9.9, 8.938, 19.563], [4.449, 2.499, 19.866], [6.269, 6.371, 21.947], [9.769, 3.848, 21.757], [9.918, 3.653, 19.707], [8.018, 5.256, 22.239], [8.014, 9.135, 23.693], [9.273, 2.054, 18.743], [6.268, 3.847, 21.755], [0.992, 10.24, 20.105], [2.768, 6.371, 21.948], [6.129, 10.038, 17.973], [4.518, 5.257, 22.239], [1.017, 0.008, 22.225], [8.021, 6.696, 23.759], [7.886, 8.615, 14.744], [9.767, 1.128, 21.939], [2.711, 10.152, 17.969], [9.485, 7.126, 18.852], [2.933, 2.368, 17.946], [8.023, 4.682, 20.002], [4.516, 9.136, 23.697], [4.518, 6.696, 23.762], [0.989, 5.117, 20.113], [6.265, 9.099, 21.743], [4.516, 3.882, 23.708], [9.768, 6.374, 21.937], [4.516, 1.44, 23.753], [9.768, 9.102, 21.741], [6.269, 7.846, 23.329], [6.062, 3.745, 19.642], [4.492, 10.32, 20.042], [2.768, 9.097, 21.743], [2.813, 9.043, 19.627], [2.856, 3.756, 19.519], [4.36, 0.464, 16.188], [6.412, 2.065, 18.435], [1.017, 5.256, 22.238], [9.768, 7.844, 23.324], [1.019, 3.882, 23.71], [1.017, 1.44, 23.756], [2.726, 5.284, 18.071], [2.768, 7.845, 23.33], [2.767, 1.123, 21.937], [7.997, 9.941, 19.957], [2.623, 10.036, 15.722], [9.768, 2.59, 23.337], [6.268, 2.589, 23.335], [4.524, 5.004, 20.139], [4.496, 1.096, 18.262], [8.017, 3.882, 23.711], [4.3, 7.848, 19.064], [2.766, 3.847, 21.754], [9.919, 4.709, 17.99], [1.287, 7.864, 19.201], [4.516, 0.007, 22.223], [1.013, 6.695, 23.759], [6.267, 1.124, 21.941], [7.92, 0.694, 18.115], [1.796, 2.417, 14.657], [8.017, 1.44, 23.757], [0.897, 6.124, 18.292], [6.866, 7.353, 18.609], [0.214, 3.398, 15.051], [8.278, 5.942, 16.112], [1.016, 9.135, 23.695], [8.057, 5.851, 18.076], [8.018, 0.01, 22.224], [0.64, 8.997, 15.345], [6.131, 0.408, 13.555], [6.07, 8.832, 19.547], [2.768, 2.589, 23.333], [6.856, 6.657, 14.566], [9.903, 5.235, 14.913], [7.871, 0.597, 16.167], [6.177, 9.878, 15.442], [9.327, 10.05, 15.023], [1.042, 6.832, 11.635], [2.84, 7.954, 15.449], [0.81, 6.765, 13.785], [4.721, 6.325, 17.262], [1.233, 1.018, 16.063], [3.144, 3.812, 14.901], [9.745, 10.033, 17.936], [7.37, 2.622, 12.461], [0.728, 6.485, 16.276], [1.642, 0.4, 11.873], [0.953, 1.144, 18.241], [1.142, 2.635, 19.812], [6.249, 4.868, 18.01], [8.255, 5.025, 13.461], [5.558, 7.776, 15.877]]}, "structure_after_r2SCAN": {"cell_angstrom": [10.5, 10.5, 29.0], "elements": "O O Si O Si O O O O O Si Si O O O O O O O Si O O Si O O O O O Si O O O O Si O Si O Si O O Si O O O Si O O O Si O Si Si Si Si Si O O O O O O O O O Si Si Si Si O Si O Si Hf O O O Hf Hf O O O O O O Hf Hf O O O O O O O O O O O O O O O Hf Hf O O Hf Hf O O Hf Hf O O O Hf O O Hf Hf Hf O Hf O O O O O Hf O O Hf Hf O Hf O O O O Hf Hf O O Hf Hf Y Lu O Lu Lu Lu O O Y O O O O O Y Y O O O O", "tags": "00010011011110000011101100110101000001010110010010111111110011111000000011221221212122212111122122222211211112222122112211212112221121111212111211111111111111111111", "positions_angstrom": [[3.497, 2.172, 6.336], [4.709, 10.22, 8.663], [0.591, 2.062, 8.698], [7.381, 2.538, 9.325], [2.102, 1.363, 6.346], [1.678, 7.81, 5.238], [0.702, 2.059, 10.327], [4.271, 5.136, 12.896], [9.574, 1.588, 8.354], [8.651, 0.477, 10.56], [6.883, 3.989, 9.767], [8.37, 3.84, 12.152], [5.561, 4.253, 10.714], [1.025, 2.388, 5.68], [9.637, 4.157, 6.429], [4.038, 8.484, 5.89], [7.383, 0.137, 8.305], [5.687, 0.768, 6.496], [5.398, 8.406, 10.399], [5.058, 5.511, 11.57], [10.223, 6.266, 10.463], [10.448, 8.305, 8.971], [4.531, 1.029, 9.715], [8.076, 4.542, 10.708], [1.365, 6.654, 7.618], [8.922, 6.267, 8.049], [7.881, 7.533, 9.835], [2.439, 8.046, 9.921], [2.509, 8.99, 5.996], [-0.014, 9.214, 11.429], [2.26, 10.498, 5.471], [3.113, 0.75, 10.368], [4.19, 7.248, 8.267], [8.236, 1.189, 9.173], [9.948, 6.637, 5.703], [6.011, 10.142, 7.637], [7.526, 5.428, 6.009], [4.083, 7.662, 9.803], [5.747, 3.474, 6.411], [2.594, -0.082, 13.714], [4.978, 2.168, 6.95], [6.291, 6.608, 11.91], [1.818, 4.335, 11.198], [4.911, 2.234, 8.593], [9.001, 5.64, 6.558], [7.72, 8.934, 11.906], [5.216, 6.1, 6.371], [1.629, 1.094, 7.894], [0.905, 3.108, 11.595], [0.963, 3.523, 8.058], [1.254, 7.014, 14.934], [9.387, 7.076, 9.372], [6.075, 1.643, 12.488], [4.547, 3.992, 14.078], [6.87, 7.921, 11.01], [3.905, 6.347, 10.757], [5.435, 4.85, 15.101], [1.558, 2.129, 12.716], [6.573, 4.87, 8.464], [2.074, 9.091, 7.549], [9.401, 0.213, 13.139], [5.575, 1.272, 10.952], [9.974, 3.539, 12.239], [5.112, 2.732, 13.248], [9.07, 9.938, 11.771], [6.244, 4.941, 6.856], [4.938, 7.596, 6.898], [1.471, 7.997, 8.544], [6.199, 8.6, 7.171], [1.042, 6.544, 6.02], [1.518, 5.007, 5.736], [0.704, 3.779, 6.455], [9.74, 8.543, 19.222], [4.254, 2.137, 19.45], [6.108, 5.922, 21.614], [9.608, 3.398, 21.424], [9.775, 3.265, 19.372], [7.858, 4.806, 21.906], [7.854, 8.685, 23.36], [9.19, 1.637, 18.466], [6.108, 3.397, 21.422], [0.843, 9.817, 19.774], [2.608, 5.921, 21.616], [5.978, 9.752, 17.649], [4.357, 4.807, 21.906], [0.856, -0.441, 21.892], [7.861, 6.246, 23.426], [7.918, 8.446, 14.698], [9.607, 0.678, 21.606], [2.668, 9.787, 17.676], [9.387, 6.664, 18.736], [2.731, 2.014, 17.485], [7.86, 4.267, 19.683], [4.355, 8.686, 23.364], [4.358, 6.246, 23.429], [0.858, 4.714, 19.788], [6.105, 8.649, 21.411], [4.356, 3.432, 23.375], [9.608, 5.924, 21.604], [4.356, 0.99, 23.421], [9.608, 8.652, 21.409], [6.108, 7.396, 22.997], [5.885, 3.421, 19.294], [4.341, 9.937, 19.731], [2.608, 8.647, 21.41], [2.702, 8.621, 19.302], [2.684, 3.396, 19.136], [4.227, 0.233, 15.877], [6.29, 1.763, 18.127], [0.856, 4.806, 21.905], [9.608, 7.394, 22.991], [0.858, 3.433, 23.377], [0.857, 0.99, 23.423], [2.565, 4.939, 17.726], [2.608, 7.395, 22.997], [2.607, 0.673, 21.605], [7.866, 9.599, 19.657], [2.616, 9.52, 15.474], [9.608, 2.14, 23.004], [6.107, 2.139, 23.003], [4.319, 4.606, 19.842], [4.348, 0.739, 17.916], [7.856, 3.432, 23.379], [4.216, 7.477, 18.718], [2.606, 3.397, 21.421], [9.756, 4.323, 17.671], [1.16, 7.569, 18.663], [4.356, -0.443, 21.89], [0.853, 6.245, 23.426], [6.107, 0.674, 21.608], [7.773, 0.387, 17.843], [1.932, 2.007, 14.727], [7.857, 0.99, 23.425], [0.743, 5.742, 18.002], [6.897, 7.163, 18.251], [0.36, 2.954, 15.186], [8.199, 5.619, 15.914], [0.856, 8.685, 23.363], [7.898, 5.516, 17.834], [7.857, -0.44, 21.891], [0.732, 8.526, 14.769], [6.149, 0.336, 13.372], [5.95, 8.505, 19.21], [2.607, 2.139, 23.0], [6.932, 6.555, 14.41], [9.838, 4.699, 14.806], [7.827, 0.438, 15.926], [6.17, 9.721, 15.167], [9.458, 9.808, 15.031], [1.446, 6.297, 11.525], [2.744, 7.336, 15.527], [0.976, 6.115, 13.603], [4.474, 6.114, 16.778], [1.111, 0.385, 15.787], [3.186, 3.538, 14.798], [9.593, 9.61, 17.559], [7.475, 2.508, 12.297], [0.421, 6.166, 16.031], [1.652, 0.109, 11.768], [0.82, 0.723, 17.952], [1.014, 2.251, 19.467], [6.037, 4.662, 17.759], [8.186, 4.876, 13.369], [5.383, 7.676, 15.486]]}, "run_times": ["melt and quench of 2 cells with the learned potential PET-MAD, 64 runs (164 atoms): 2,047 to 5,212 s each on 4 vCPUs (AMD EPYC, Intel Xeon).", "r²SCAN relaxation, 128 runs (164 atoms): 135 to 1,045 s each on 16 vCPUs (AMD EPYC, Intel Xeon).", "HSE06 single point, 4 runs (164 atoms): 810 to 1,024 s each on 16 vCPUs (Intel Xeon)."]}